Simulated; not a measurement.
{"formula": "Cu2MnIn", "space_group": "Fm-3m", "property": "magnetocrystalline anisotropy and orbital moments", "method": {"name": "r²SCAN with spin–orbit coupling, by second variation with a local stand-in for r²SCAN's exchange–correlation kernel in the spins' response", "program": "dft", "known_error": "We haven't tested its orbital moments against measurements."}, "notes": ["Orbital moments are means over a site's atoms, within atomic spheres, in second variation, and positive where parallel to the atom's spin.", "The finest k-mesh has 729 points, with 45 empty bands and a smearing of 0.1 eV.", "The remaining notes are on the crystal's structure and ground state.", "r²SCAN can give a metal moments that are too large, or that the real one lacks, and can choose the wrong order."], "values": {"anisotropy_constant_MJ_per_m3": null, "spin_magnetisation_T": 0.8, "orbital_moments_μB": {"spins along a": {"Cu": 0.004, "Mn": 0.005}}}, "measured": ["Measured: saturation magnetisation 0.77 T (0 K).", "Measured: saturation magnetisation 0.77 T (low temperature, T to 0 K)."], "structure": {"cell": {"a": 6.171}, "sites": [["Cu", "8c", 0.25, 0.25, 0.25], ["Mn", "4a", 0, 0, 0], ["In", "4b", 0.5, 0.5, 0.5]], "relaxed_in": "r²SCAN", "starting_structure": "a measured one from the Crystallography Open Database"}, "ground_state": {"method": "r²SCAN", "program": "dft", "energy_above_hull_meV_per_atom": 25, "magnetic_order": "ferromagnetic"}, "notes_on_the_results": {"notes": ["Spin–orbit coupling is added to the collinear state by second variation. In r²SCAN the spin moments within atomic spheres are Mn 3.97, In −0.04 μB.", "The crystal and its order are cubic, so to second order in the coupling no direction is favoured. The fourth-order constant that is left isn't calculated. In a metal it is usually some hundredths of a MJ/m³, but can be much more where an atom has a large orbital moment."]}, "run_times": {"this_property": ["r²SCAN single point with force-theorem magnetic anisotropy (4 atoms, 9×9×9 k-mesh, spin-polarised): 12 s on 4 vCPUs (AMD EPYC)."]}}